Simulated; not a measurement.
{"conductor": "Ag (fcc)", "grain_boundary": "asymmetric 40.5° boundary (5 -14 3)/(-5 -13 6) (Σ23)", "series": ["Asymmetric high-angle grain boundaries in Ag (fcc)", "The asymmetric 40.5° boundary (5 -14 3)/(-5 -13 6) (Σ23) in cubic conductors"], "method_of_the_energies": "Plane-wave PAW DFT in our DFT code, at 0 K, without vibrations or spin–orbit coupling. The periodic cell has 230 atoms, and two boundaries about 16 Å apart, which an inversion makes alike. r²SCAN relaxed its atoms (to 0.015 eV/Å, on a coarser mesh, and without the program's test for saddles) and its third vector. The energies are single points on a mesh of 80 k-points in the whole zone, in 2 layers along the normal, with a Gaussian smearing of 0.15 eV extrapolated to none, and with the search for lower electronic states on. Those in PBEsol and RPBE are on r²SCAN's structures, scaled evenly to each method's own bulk volume. The plane waves fade out smoothly around 450 eV in r²SCAN, 450 eV in PBEsol and 450 eV in RPBE. The boundary's energy is the excess over the perfect crystal, on the same k-points in the plane, so that much of their error cancels.", "method_of_the_resistance": "Landauer transmission at zero bias between two semi-infinite perfect crystals, from plane-wave PAW DFT in our DFT code, in r²SCAN, PBEsol and LAK (the meta-GGA of Lebeda, Aschebrock and Kümmel), all on one structure. The junction's potential comes from a slab of 338 atoms, with about 15 Å or more of each crystal, k-points that span 38 Å or more, a Gaussian smearing of 0.1 eV and no search for lower electronic states. Each crystal's potential comes from a bulk run of its own. The plane waves fade out smoothly around 420 eV in r²SCAN, 330 eV in PBEsol and 570 eV in LAK. The conductance per area, G, is averaged over the electrons' energies at 300 K, with the atoms at rest, and is summed over 42 inequivalent k-points in r²SCAN, on a fixed mesh of 10×8. With G₁ and G₂ the perfect crystals' ballistic conductances, the specific resistance is 1/G − (1/G₁ + 1/G₂)/2, a formula that takes the arriving electrons' directions to be randomised. 1 fΩ m² is 10⁻¹⁵ Ω m². The junction is one boundary of the periodic cell, cut midway to the next on each side, and not relaxed again. The program's second, refined self-consistent run was left out.", "structure_found_by": "Learned potentials only proposed the structures. 2 independent searches, and one more from their best, made 1,689 trials on the learned NEP89 and PET-MAD-XS, many with annealing, that varied the grains' slide and the boundary's number of atoms. The learned PET-MAD ranked the best. r²SCAN relaxed 5 candidates, and this is the lowest that ended soundly, as the relaxation's mesh ranked them. No larger repeat was tried, and the search kept the boundary to a layer about 10 Å thick.", "tests": "These tests began from our usual meshes, which have a single layer of k-points along the normal. We tested one randomly drawn high-angle boundary in each of nine conductors, in r²SCAN. Grains about 1.7 times as thick changed the energy by at most 3%. Outside MoSi2, they changed the resistance by 4% in Cu and by under 2% in the rest. In six, 18 Å of each crystal in place of 11, and a finer sum over k-points, each changed the resistance by under 1%. MoSi2's changed by 7% with a longer slab and by 2% with a finer sum. Searches twice as long, from other seeds, changed the energy by at most 1.9% for eight boundaries in elemental metals and eight in compounds, but two of their resistances by 5 and 9%. For one boundary each in CoAl, RhAl, IrAl, NiSi and NiSi2, 22 Å of each crystal in place of 15 changed the resistance by at most 0.4%, though a crystal's potential had strayed by up to 0.5 eV. On 15 ordered grain boundaries in 11 conductors, 25 Å of each crystal in the slab changed the resistance by at most 0.5%. As a second code, SIESTA with TBtrans repeated 21 of our smaller general boundaries and faults in PBEsol, on the same structures and by the same formula. Of those, 9 had guests, and all were drawn at random. Our DFT code's whole resistance differed from SIESTA's by a median 0.9%, and by at most 19%.", "lab_check": "This method missed its lab check. As a share of what measured polycrystals show for each boundary crossed, which is itself uncertain by up to twofold, the median resistance of three to five clean general boundaries was about 110% in Al, 30% in Cu and 30% in Ni. Against less certain measurements it was about 110% in Ag, 50% in Au and 90% in Mo. In Zn the search gave too few boundaries to compare. Earlier studies by this method missed too, as real boundaries in bulk metals resisted more than the calculated ones. These energies haven't been compared with measurements.", "geometry": {"chosen": "At random, from the boundaries with unlike planes on the two sides that fit a small periodic cell, are turned by over 15° and lie over 10° from a symmetric one, leaving out those near Σ3 to Σ11. It stands for a general boundary, but isn't a draw from a real film's.", "lower grain": {"plane": "(5 -14 3)", "along_x": "[-5 -2 -1]"}, "upper grain": {"plane": "(-5 -13 6)", "along_x": "[-5 1 -2]"}, "disorientation_deg": 40.5, "that_smallest_equivalent_rotation's_axis_from_the_boundary's_normal_deg": 90, "sigma": 23, "largest_strain_of_either_grain_in_the_plane_percent": 0.0, "r²SCAN_lattice_constants_A": [4.105, 4.105, 4.105]}, "energy_J_m2": {"r²SCAN": 0.59, "PBEsol": 0.72, "RPBE": 0.47}, "resistance": {"r²SCAN": {"specific_resistance_fOhm_m2": 0.192, "conductance_per_fOhm_m2": 0.7477, "perfect_crystal's_ballistic_conductance_per_fOhm_m2": 0.873, "percent_of_channels_reflected": 14.4, "percent_that_must_reflect_for_want_of_a_channel_at_the_same_wavevector_of_this_cell": 2.0, "change_in_the_resistance_on_every_other_k_point_percent": -1.6}, "PBEsol": {"specific_resistance_fOhm_m2": 0.206, "conductance_per_fOhm_m2": 0.7387, "perfect_crystal's_ballistic_conductance_per_fOhm_m2": {"lower grain": 0.873, "upper grain": 0.869}, "percent_of_channels_reflected": {"lower grain": 15.4, "upper grain": 15.0}, "percent_that_must_reflect_for_want_of_a_channel_at_the_same_wavevector_of_this_cell": {"lower grain": 3.0, "upper grain": 3.0}, "change_in_the_resistance_on_every_other_k_point_percent": -1.6}, "LAK": {"specific_resistance_fOhm_m2": 0.181, "conductance_per_fOhm_m2": 0.7538, "perfect_crystal's_ballistic_conductance_per_fOhm_m2": 0.873, "percent_of_channels_reflected": 13.7, "percent_that_must_reflect_for_want_of_a_channel_at_the_same_wavevector_of_this_cell": 2.0, "change_in_the_resistance_on_every_other_k_point_percent": -0.8}}, "its_range_across_methods_as_percent_of_their_mean": 12.6, "resistivity_that_one_such_boundary_across_a_line_every_10_nm_would_add_uOhm_cm": {"r²SCAN": 1.92, "PBEsol": 2.06, "LAK": 1.81}, "resistance_over_that_of_a_wall_that_scatters_every_electron_at_random": {"r²SCAN": 0.17, "PBEsol": 0.18, "LAK": 0.16}, "copper_by_the_same_methods": {"of": "the same boundary", "specific_resistance_fOhm_m2": {"r²SCAN": 0.198, "PBEsol": 0.197, "LAK": 0.201}, "this_one's_over_that": {"r²SCAN": 0.97, "PBEsol": 1.0, "LAK": 0.9}}, "another_form_of_this_boundary": {"about": "In r²SCAN, the highest form on which one of the searches ended, as the relaxation's mesh ranked them.", "energy_J_m2": 0.6, "specific_resistance_fOhm_m2": 0.185}, "the_boundary": {"about": "In r²SCAN, against the perfect crystal with as many atoms. An atom is disturbed if its dozen or so nearest neighbours lie, as a root mean square, over 0.29 Å from their places on either side.", "repeat's_area_A2": 127.8, "excess_volume_A3_per_A2": 0.35, "disturbed_atoms_per_nm2": 30.5, "thickness_of_their_layer_A": 5.5, "change_in_pairs_within_3.5_A_per_nm2": {"Ag–Ag": -15.7}, "shortest_distances_A": {"Ag–Ag": {"here": 2.62, "in_the_bulk": 2.9}}, "roomiest_hole's_distance_to_its_atoms_A": {"here": 2.28, "in_the_bulk": 2.05}}, "structure": {"repeat_in_the_plane_A": [[11.2421, 0.0, 0.0], [-3.7474, 11.3664, 0.0]], "lower_crystal": {"fills_the_heights_below_A": -0.068, "vectors_A": [[11.2421, 0.0, 0.0], [-3.7474, 11.3664, 0.0], [4.8716, 1.2355, 0.1353]], "atoms_A": [["Ag", -1.874, 5.683, 0.0]]}, "atoms_between_A": [["Ag", -1.874, 5.683, 0.0], ["Ag", 3.0, 6.916, 0.143], ["Ag", 7.874, 8.157, 0.267], ["Ag", 1.505, 9.388, 0.419], ["Ag", 6.372, 10.629, 0.533], ["Ag", 3.744, 0.498, 0.673], ["Ag", 8.614, 1.731, 0.811], ["Ag", 2.237, 2.971, 0.938], ["Ag", 7.112, 4.189, 1.092], ["Ag", 0.739, 5.438, 1.212], ["Ag", 5.622, 6.651, 1.362], ["Ag", -0.748, 7.908, 1.486], ["Ag", 4.127, 9.137, 1.624], ["Ag", -2.249, 10.385, 1.767], ["Ag", 6.372, 0.263, 1.889], ["Ag", -0.01, 1.488, 2.043], ["Ag", 4.864, 2.723, 2.153], ["Ag", 9.73, 3.945, 2.307], ["Ag", 3.359, 5.174, 2.437], ["Ag", 8.232, 6.409, 2.558], ["Ag", 1.872, 7.641, 2.718], ["Ag", 6.745, 8.895, 2.822], ["Ag", 0.38, 10.144, 2.968], ["Ag", 8.996, 0.017, 3.11], ["Ag", 2.612, 1.258, 3.239], ["Ag", 7.493, 2.48, 3.413], ["Ag", 1.096, 3.719, 3.52], ["Ag", 5.986, 4.896, 3.707], ["Ag", -0.395, 6.173, 3.789], ["Ag", 4.49, 7.359, 3.907], ["Ag", -1.88, 8.635, 4.041], ["Ag", 3.007, 9.888, 4.155], ["Ag", -3.392, 11.136, 4.35], ["Ag", 5.254, 1.043, 4.459], ["Ag", 10.116, 2.239, 4.654], ["Ag", 3.728, 3.485, 4.741], ["Ag", 8.622, 4.701, 4.876], ["Ag", 2.221, 5.875, 5.062], ["Ag", 7.103, 7.135, 5.098], ["Ag", 0.724, 8.378, 5.24], ["Ag", 5.628, 9.598, 5.351], ["Ag", -0.752, 10.905, 5.493], ["Ag", 7.891, 0.768, 5.693], ["Ag", 1.459, 2.016, 5.794], ["Ag", 0.01, 4.558, 6.148], ["Ag", 6.378, 3.193, 6.157], ["Ag", 4.829, 5.581, 6.317], ["Ag", 3.289, 8.067, 6.38], ["Ag", -1.469, 6.947, 6.456], ["Ag", -3.012, 9.305, 6.549], ["Ag", 1.911, 10.634, 6.644], ["Ag", 4.014, 1.858, 6.964], ["Ag", 10.394, 0.448, 7.041], ["Ag", 9.042, 3.052, 7.2], ["Ag", 7.552, 5.553, 7.374], ["Ag", 2.669, 4.305, 7.618], ["Ag", 5.935, 7.722, 7.684], ["Ag", -0.323, 9.236, 7.737], ["Ag", 1.062, 6.791, 7.77], ["Ag", 4.407, 10.118, 7.776], ["Ag", 1.787, 0.102, 8.018], ["Ag", 0.362, 2.793, 8.224], ["Ag", 7.155, 1.357, 8.427], ["Ag", 3.587, 6.798, 8.818], ["Ag", -0.993, 5.32, 8.959], ["Ag", 4.592, 0.174, 8.968], ["Ag", 7.111, 9.683, 9.029], ["Ag", 5.097, 3.193, 9.253], ["Ag", 7.761, 4.021, 9.516], ["Ag", 2.268, 9.26, 9.737], ["Ag", 2.581, 2.018, 9.792], ["Ag", 8.162, 7.092, 9.93], ["Ag", -0.071, 0.776, 10.056], ["Ag", -0.422, 8.138, 10.185], ["Ag", 4.791, 10.855, 10.265], ["Ag", 5.675, 5.812, 10.341], ["Ag", 2.981, 4.668, 10.554], ["Ag", 0.315, 3.449, 10.88], ["Ag", 8.942, 2.121, 11.039], ["Ag", 6.251, 0.862, 11.105], ["Ag", -0.144, 10.91, 11.343], ["Ag", -2.661, 9.719, 11.35], ["Ag", 5.96, 8.504, 11.359], ["Ag", 3.37, 7.332, 11.548], ["Ag", 0.756, 6.09, 11.611], ["Ag", 9.313, 4.927, 11.727], ["Ag", 6.649, 3.585, 11.995], ["Ag", 4.08, 2.368, 12.118], ["Ag", 1.463, 1.129, 12.363], ["Ag", 6.343, 11.217, 12.543], ["Ag", 3.646, 9.979, 12.604], ["Ag", 1.089, 8.756, 12.616], ["Ag", -1.536, 7.549, 12.741], ["Ag", 7.098, 6.343, 12.818], ["Ag", 4.479, 5.116, 12.996], ["Ag", 1.878, 3.88, 13.191], ["Ag", -0.786, 2.615, 13.385], ["Ag", 7.796, 1.341, 13.526], ["Ag", 5.167, 0.114, 13.674], ["Ag", -1.209, 10.224, 13.841], ["Ag", 7.437, 8.999, 13.927], ["Ag", 4.846, 7.809, 14.006], ["Ag", 2.224, 6.587, 14.117], ["Ag", -0.396, 5.346, 14.203], ["Ag", 8.217, 4.113, 14.342], ["Ag", 5.571, 2.86, 14.54], ["Ag", 2.956, 1.618, 14.724], ["Ag", 0.324, 0.362, 14.923], ["Ag", 5.181, 10.492, 15.057], ["Ag", 2.554, 9.265, 15.151], ["Ag", -0.047, 8.029, 15.242], ["Ag", 8.589, 6.811, 15.324], ["Ag", 5.98, 5.603, 15.43], ["Ag", 3.364, 4.365, 15.593], ["Ag", 0.734, 3.118, 15.752], ["Ag", 9.327, 1.865, 15.917]], "upper_crystal": {"fills_the_heights_above_A": 15.985, "vectors_A": [[11.2421, 0.0, 0.0], [-3.7474, 11.3664, 0.0], [-2.6232, -1.2355, 0.1353]], "atoms_A": [["Ag", -1.915, 1.865, 15.917]]}}, "run_times": ["r²SCAN relaxation of the bulk, in our DFT code (1 atoms): 7 s on 16 vCPUs (AMD EPYC).", "search for the boundary's low forms, on the learned potentials NEP89, PET-MAD-XS and PET-MAD, 3 runs: 1,926 to 2,175 s each on 32 vCPUs (AMD EPYC).", "r²SCAN relaxation of a form of the boundary, in our DFT code, 5 runs (230 to 238 atoms): 42 to 51 s each on one H100.", "r²SCAN single points of the grains' perfect crystals, in our DFT code (1 atoms): 41 s on 16 vCPUs (Intel Xeon).", "r²SCAN single point of the bicrystal, in our DFT code, 2 runs (230 to 232 atoms): 127 to 134 s each on one H100.", "r²SCAN single points of the grains' perfect crystals, in our DFT code (1 atoms): 13 s on one H100.", "PBEsol relaxation of the bulk, in our DFT code (1 atoms): 7 s on one H200.", "PBEsol single point of the bicrystal, in our DFT code (230 atoms): 93 s on one H100.", "PBEsol single points of the grains' perfect crystals, in our DFT code (1 atoms): 16 s on one H100.", "RPBE relaxation of the bulk, in our DFT code (1 atoms): 9 s on one H200.", "RPBE single point of the bicrystal, in our DFT code (230 atoms): 100 s on one H100.", "RPBE single points of the grains' perfect crystals, in our DFT code (1 atoms): 13 s on one H100.", "r²SCAN transmission in our DFT code, 2 runs (338 to 339 atoms): 185 to 195 s each on one H100.", "PBEsol transmission in our DFT code (338 atoms): 148 s on one H100.", "LAK transmission in our DFT code (338 atoms): 546 s on one H100."]}